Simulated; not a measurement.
{"property": "hyperfine couplings of a paramagnetic defect, as ESR and ENDOR would see them", "host": "wurtzite ZnO", "formula": "ZnO", "defect": "Mo on a site of Zn", "symbol": "Mo_Zn", "charge": 2, "spin_S": "1", "method": "Every coupling is calculated by DFT, and not measured, in the plane-wave PAW program VASP 6.6.1 (a patched build), with the tensors as in Szász, Hornos, Marsman and Gali (Phys. Rev. B 88, 075202). Each is under its method's name: the screened hybrid HSE06; DD-PBE0, an unscreened hybrid with a share of 1/ε∞ = 0.229 of exact exchange (with ε∞ from r²SCAN in our DFT code); the meta-GGA r²SCAN; or the GGA PBEsol. With less exact exchange a trapped carrier tends to spread further. The cell has 140 sites, on r²SCAN's lattice from our DFT code, with one mean-value k-point, a cutoff of 400 eV and the PAW files Mo_sv_GW, O and Zn_GW. The starting structure and the spin came from an earlier search over sites, shapes and spins, in r²SCAN and HSE06 in our DFT code. HSE06 relaxed it at that spin, aiming at forces under 0.05 eV/Å. Each method was then made self-consistent at that one structure and spin, from HSE06's orbitals. To show the one k-point's error, which is probably smaller in the hybrids, PBEsol was also run on a 2×2×2 Monkhorst–Pack mesh. The contact term includes VASP's perturbative term for the core's polarisation at Mo and O, which VASP finds with a GGA's potential in every method. It leaves out the frozen core's polarisation at Zn. No zero-field splitting is given, since this method can't give one for spins on heavier atoms or on separate anions. The calculation is scalar-relativistic, with no spin–orbit coupling, and so has no g shift and no orbital term. It has no vibrations either. Nuclear spins, moments and abundances are from EasySpin's table, after Stone (IAEA INDC(NDS)-0658 and 0650). For Zn the quadrupole moment is from Stone's later table (INDC(NDS)-0833).", "lab_check": "For transition-metal guests' own nuclei, the method missed its check against 28 measured couplings: HSE06's median error in a coupling's size was 39%, with 8 within 30%. DD-PBE0's was 39%, r²SCAN's 51% and PBEsol's 48%. Even the 16 d³ and d⁵ ions of V to Fe, which have little orbital moment, were all too small in size in HSE06, by 30 to 57%. The 5 d⁷ and d⁸ ions of Co, Ni and Cu, whose orbital term is left out, were all too large, by 15 to 216%. For nuclei other than transition-metal guests' own, the method passed its check against 73 measured couplings of 45 centres: HSE06's median error in a coupling's size was 7%, with 65 within 30%. DD-PBE0's was 7%, r²SCAN's 10% and PBEsol's 19%. HSE06's median error in 16 measured quadrupole couplings' sizes was 8%, and 58 of 71 centres had the point group of their source's model. Signs weren't checked, and many of the measured values were read from abstracts or from others' tables. Another 8 measured centres have no finished calculation.", "known_error": "In tests in HSE06 on a few centres, the largest coupling of the atom with the most spin changed by up to 7% in a cell twice as large (5 centres, in SiC, AlN, Si₃N₄ and HfO₂), by up to 3% with a higher cutoff and finer grids (9 centres), and by under 1% when relaxed further (10). In the first two of those tests, weaker couplings changed by up to 11% and 6%. All of those were at the Γ point. For five more centres in smaller cells of InGaZnO₄, In₂O₃ and ZnO, three of them at a mean-value point, the higher cutoff and finer grids changed none by over 4%. In narrower gaps the spin reaches further, and the errors are larger: for Se⁺ in Si, in PBEsol, 512 sites on a mesh changed the nearest Si's coupling by about 20%, and a weaker one by over a factor of two. Each PAW file was tested on a few small radicals or free ions, against all-electron X2C in PySCF in the same functional, with the coupling's operator by our own code. Each isotope below has VASP's error in a for the worst test with s-like spin, and for the worst with pure p or d spin, whose a comes from polarisation alone, where there was such a test. Those errors are percentages of the all-electron HSE06 value, and a positive one lies on the side away from zero. With p or d spin, much of r²SCAN's and PBEsol's difference from HSE06 in a is this error in the core's treatment, so b and the atoms' spins compare the functionals more fairly. The field gradients weren't tested in that way. Quadrupole couplings of B, Zn, Ga, Ge and In may be somewhat off. Searching 47 defects again, with three times the random moves, found a state that was over 0.1 eV lower at 5 of their 154 stable charges (3%), all in oxides.", "definitions": "Couplings are for H = S·A·I, with the state's whole spin S, and include the sign of the isotope's magnetic moment. The isotropic part a is the contact term. The axial part b is half of the dipolar principal value of largest size, so an axial tensor has a + 2b along its axis and a − b across it. At g = 2, 28.0 MHz splits a line by 1 mT. Vzz is the electric field gradient's principal value of largest size, and η is |Vxx − Vyy|/|Vzz|. In the methods other than HSE06, b and Vzz are from the principal values whose axes lie nearest to HSE06's. An atom's spin is the net spin, in electrons, of all the space that is nearer to it than to any other atom, so a vacancy's is shared among its neighbours. The parts by angular momentum are those within its PAW sphere, which misses much of a diffuse orbital and can take in some of a neighbour's. Places are in Å from the defect's middle. They and the axes are in the Cartesian frame of the primitive cell below. A small v is a vacancy.", "notes": ["In PBEsol on the mesh a level is partly filled, or a filled one lies above an empty one, so there the state isn't a gapped ground state at this spin.", "Spin lies in the d shell of Mo. Except in high-spin d⁵ and octahedral d³, the missing orbital term can change its couplings by up to a factor of three, or even their sign."], "structure_in_HSE06": {"in_words": "One Mo lies 0.34 Å from a 4-fold site of Zn, with 5 O at 1.91 to 2.19 Å. Of the host's other atoms, these have drawn apart: Zn–O from 1.98 to 3.06 Å.", "atoms_as_element_x_y_z_spin": ["Mo 0.00 0.00 0.00 1.62", "O -1.64 0.95 -0.21 0.06", "O 1.64 0.95 -0.21 0.06", "O 0.00 -1.90 -0.21 0.06", "O 0.00 0.00 2.08 0.08", "O 0.00 0.00 -2.19 0.03"]}, "spin_on_all_atoms_by_element": {"HSE06": {"Mo": 1.62, "O": 0.32, "Zn": 0.05}, "DD-PBE0": {"Mo": 1.62, "O": 0.33, "Zn": 0.06}, "r²SCAN": {"Mo": 1.59, "O": 0.34, "Zn": 0.07}, "PBEsol": {"Mo": 1.5, "O": 0.39, "Zn": 0.11}, "PBEsol on the mesh": {"Mo": 1.41, "O": 0.43, "Zn": 0.16}}, "isotopes": {"⁹⁵Mo": {"I": "5/2", "γ/2π_MHz/T": -2.788, "Q_barn": -0.022, "natural_abundance_percent": 15.92, "tests_on_radicals": {"with pure d spin": {"all_electron_a_in_HSE06_MHz": 182, "VASP's_error_percent": {"HSE06": -7, "r²SCAN": -14, "PBEsol": -7}}}}, "¹⁷O": {"I": "5/2", "γ/2π_MHz/T": -5.774, "Q_barn": -0.0256, "natural_abundance_percent": 0.038, "tests_on_radicals": {"with s-like spin": {"all_electron_a_in_HSE06_MHz": -275, "VASP's_error_percent": {"HSE06": 3, "r²SCAN": 15, "PBEsol": 6}}, "with pure p spin": {"all_electron_a_in_HSE06_MHz": -58.8, "VASP's_error_percent": {"HSE06": 5, "r²SCAN": 69, "PBEsol": 19}}, "VASP's_error_in_b_in_HSE06_percent": 2}}, "⁶⁷Zn": {"I": "5/2", "γ/2π_MHz/T": 2.669, "Q_barn": 0.122, "natural_abundance_percent": 4.1, "tests_on_radicals": {"with s-like spin": {"all_electron_a_in_HSE06_MHz": 577, "VASP's_error_percent": {"HSE06": -2, "r²SCAN": -1, "PBEsol": 0}}, "VASP's_error_in_b_in_HSE06_percent": 3}}}, "about_the_shells": "No symmetry was imposed on the runs. The approximate point group has those of the crystal's operations that keep the nearby atoms within 0.07 Å (0.2 Å in a flexible network, if its bonds match), and the main spins and their couplings within 15%, in HSE06 or on a mesh if one was run. Spins and tensors are averaged over it, since the supercell and its k-point often have less symmetry than the defect. Where they split like nuclei by more than that, the group found is too low. A shell is the nuclei of one element that lie about as far from the defect's middle and whose principal values match within about 5% of the largest, by symmetry or by chance. Its values are their mean, and its place, neighbours and axis are those of one of them. Only the defect's own atoms, those with the most spin and the most strongly coupled are given, and none that lies nearly as close to the defect's image in the next cell. The values are for one frozen structure, whose spin can be gathered on fewer atoms than ESR finds. A real centre that hops or tunnels between like distortions shows their average, and one on another of the host's sites may differ.", "approximate_point_group": "C3v", "shells": [{"nucleus": "⁹⁵Mo", "count": 1, "role": "the defect's own and the one with the most spin in HSE06", "place_Å": "0.00 0.00 0.00", "neighbours": "5 O at 1.91 to 2.19 Å", "spin_on_each_atom": {"HSE06": 1.624, "DD-PBE0": 1.618, "r²SCAN": 1.591, "PBEsol": 1.499, "PBEsol on the mesh": 1.411}, "spin_in_its_sphere_in_HSE06": {"s": 0.006, "p": -0.004, "d": 1.481, "f": 0.002}, "isotropic_a_MHz": {"HSE06": 90.6, "DD-PBE0": 92.1, "r²SCAN": 83.9, "PBEsol": 60.5, "PBEsol on the mesh": 55.7}, "core's_part_of_a_in_HSE06_MHz": 17.9, "axial_b_MHz": {"HSE06": -15.7, "DD-PBE0": -15.7, "r²SCAN": -14.3, "PBEsol": -14.9, "PBEsol on the mesh": -14.0}, "principal_values_in_HSE06_MHz": [106, 106, 59.1], "axis_of_b_in_HSE06": "0.00 0.00 1.00", "quadrupole_coupling_eQVzz/h_MHz": {"HSE06": 6.69, "DD-PBE0": 6.64, "r²SCAN": 6.16, "PBEsol": 6.04, "PBEsol on the mesh": 5.63}, "η_in_HSE06": 0.0}, {"nucleus": "¹⁷O", "count": 3, "place_Å": "0.00 -1.90 -0.21", "from_the_nearest_atom_with_the_most_spin_Å": 1.91, "neighbours": "1 Mo at 1.91 Å and 3 Zn at 2.05 to 2.13 Å", "spin_on_each_atom": {"HSE06": 0.063, "DD-PBE0": 0.063, "r²SCAN": 0.064, "PBEsol": 0.07, "PBEsol on the mesh": 0.066}, "spin_in_its_sphere_in_HSE06": {"p": 0.019}, "isotropic_a_MHz": {"HSE06": 0.33, "DD-PBE0": 0.32, "r²SCAN": -3.11, "PBEsol": 0.46, "PBEsol on the mesh": -0.83}, "core's_part_of_a_in_HSE06_MHz": 2.0, "axial_b_MHz": {"HSE06": -5.45, "DD-PBE0": -5.43, "r²SCAN": -5.26, "PBEsol": -5.13, "PBEsol on the mesh": -4.95}, "principal_values_in_HSE06_MHz": [-10.6, 6.7, 4.86], "axis_of_b_in_HSE06": "0.00 -0.13 0.99", "quadrupole_coupling_eQVzz/h_MHz": {"HSE06": 2.64, "DD-PBE0": 2.62, "r²SCAN": 2.58, "PBEsol": 2.32, "PBEsol on the mesh": 2.28}, "η_in_HSE06": 0.06}, {"nucleus": "⁶⁷Zn", "count": 3, "place_Å": "-1.70 0.98 -2.33", "from_the_nearest_atom_with_the_most_spin_Å": 3.05, "neighbours": "4 O at 1.92 to 2.13 Å", "spin_on_each_atom": {"HSE06": 0.007, "DD-PBE0": 0.008, "r²SCAN": 0.009, "PBEsol": 0.012, "PBEsol on the mesh": 0.012}, "spin_in_its_sphere_in_HSE06": {"s": 0.004, "p": 0.001, "d": 0.002}, "isotropic_a_MHz": {"HSE06": 9.76, "DD-PBE0": 10.1, "r²SCAN": 12.4, "PBEsol": 15.8, "PBEsol on the mesh": 14.7}, "axial_b_MHz": {"HSE06": 0.24, "DD-PBE0": 0.24, "r²SCAN": 0.23, "PBEsol": 0.26, "PBEsol on the mesh": 0.25}, "principal_values_in_HSE06_MHz": [10.2, 9.6, 9.44], "axis_of_b_in_HSE06": "0.31 -0.18 0.94", "quadrupole_coupling_eQVzz/h_MHz": {"HSE06": 27.2, "DD-PBE0": 27.2, "r²SCAN": 26.7, "PBEsol": 26.5, "PBEsol on the mesh": 26.9}, "η_in_HSE06": 0.18}, {"nucleus": "¹⁷O", "count": 1, "place_Å": "0.00 0.00 2.08", "from_the_nearest_atom_with_the_most_spin_Å": 2.08, "neighbours": "3 Zn at 2.03 Å and 1 Mo at 2.08 Å", "spin_on_each_atom": {"HSE06": 0.083, "DD-PBE0": 0.084, "r²SCAN": 0.087, "PBEsol": 0.088, "PBEsol on the mesh": 0.084}, "spin_in_its_sphere_in_HSE06": {"p": 0.035}, "isotropic_a_MHz": {"HSE06": -0.08, "DD-PBE0": -0.08, "r²SCAN": -5.4, "PBEsol": 0.78, "PBEsol on the mesh": -0.82}, "core's_part_of_a_in_HSE06_MHz": 3.31, "axial_b_MHz": {"HSE06": 3.18, "DD-PBE0": 3.16, "r²SCAN": 2.81, "PBEsol": 2.91, "PBEsol on the mesh": 2.84}, "principal_values_in_HSE06_MHz": [6.28, -3.26, -3.26], "axis_of_b_in_HSE06": "0.00 0.00 1.00", "quadrupole_coupling_eQVzz/h_MHz": {"HSE06": -1.18, "DD-PBE0": -1.13, "r²SCAN": -0.95, "PBEsol": -0.77, "PBEsol on the mesh": -0.79}, "η_in_HSE06": 0.0}, {"nucleus": "⁶⁷Zn", "count": 3, "place_Å": "-1.60 0.93 2.91", "from_the_nearest_atom_with_the_most_spin_Å": 3.45, "neighbours": "4 O at 1.96 to 2.03 Å", "spin_on_each_atom": {"HSE06": 0.004, "DD-PBE0": 0.005, "r²SCAN": 0.006, "PBEsol": 0.008, "PBEsol on the mesh": 0.008}, "spin_in_its_sphere_in_HSE06": {"s": 0.002, "p": 0.002, "d": 0.001}, "isotropic_a_MHz": {"HSE06": 4.41, "DD-PBE0": 4.6, "r²SCAN": 6.32, "PBEsol": 8.67, "PBEsol on the mesh": 8.65}, "axial_b_MHz": {"HSE06": 0.26, "DD-PBE0": 0.26, "r²SCAN": 0.28, "PBEsol": 0.31, "PBEsol on the mesh": 0.29}, "principal_values_in_HSE06_MHz": [4.92, 4.16, 4.14], "axis_of_b_in_HSE06": "0.76 -0.44 -0.49", "quadrupole_coupling_eQVzz/h_MHz": {"HSE06": 6.32, "DD-PBE0": 6.31, "r²SCAN": 6.12, "PBEsol": 6.27, "PBEsol on the mesh": 6.73}, "η_in_HSE06": 0.45}, {"nucleus": "¹⁷O", "count": 1, "place_Å": "0.00 0.00 -2.19", "from_the_nearest_atom_with_the_most_spin_Å": 2.19, "neighbours": "3 Zn at 1.97 Å and 1 Mo at 2.19 Å", "spin_on_each_atom": {"HSE06": 0.034, "DD-PBE0": 0.034, "r²SCAN": 0.037, "PBEsol": 0.036, "PBEsol on the mesh": 0.035}, "spin_in_its_sphere_in_HSE06": {"s": -0.001, "p": 0.001}, "isotropic_a_MHz": {"HSE06": 1.77, "DD-PBE0": 1.66, "r²SCAN": -1.1, "PBEsol": 0.84, "PBEsol on the mesh": -0.83}, "core's_part_of_a_in_HSE06_MHz": 0.14, "axial_b_MHz": {"HSE06": 1.39, "DD-PBE0": 1.35, "r²SCAN": 1.01, "PBEsol": 1.19, "PBEsol on the mesh": 1.21}, "principal_values_in_HSE06_MHz": [4.55, 0.38, 0.38], "axis_of_b_in_HSE06": "0.00 0.00 1.00", "quadrupole_coupling_eQVzz/h_MHz": {"HSE06": 0.26, "DD-PBE0": 0.3, "r²SCAN": 0.43, "PBEsol": 0.55, "PBEsol on the mesh": 0.43}, "η_in_HSE06": 0.0}, {"nucleus": "⁶⁷Zn", "count": 6, "place_Å": "1.70 -2.88 0.39", "from_the_nearest_atom_with_the_most_spin_Å": 3.36, "neighbours": "4 O at 1.93 to 2.05 Å", "spin_on_each_atom": {"HSE06": 0.002, "DD-PBE0": 0.002, "r²SCAN": 0.003, "PBEsol": 0.004, "PBEsol on the mesh": 0.004}, "spin_in_its_sphere_in_HSE06": {"s": 0.001, "p": 0.001}, "isotropic_a_MHz": {"HSE06": 1.65, "DD-PBE0": 1.7, "r²SCAN": 2.34, "PBEsol": 3.04, "PBEsol on the mesh": 3.78}, "axial_b_MHz": {"HSE06": 0.15, "DD-PBE0": 0.15, "r²SCAN": 0.15, "PBEsol": 0.17, "PBEsol on the mesh": 0.15}, "principal_values_in_HSE06_MHz": [1.95, 1.54, 1.45], "axis_of_b_in_HSE06": "0.75 -0.65 -0.05", "quadrupole_coupling_eQVzz/h_MHz": {"HSE06": 16.2, "DD-PBE0": 16.2, "r²SCAN": 16.0, "PBEsol": 16.1, "PBEsol on the mesh": 16.6}, "η_in_HSE06": 0.18}, {"nucleus": "¹⁷O", "count": 6, "place_Å": "1.62 2.82 -2.89", "from_the_nearest_atom_with_the_most_spin_Å": 4.35, "neighbours": "4 Zn at 1.92 to 1.99 Å", "spin_on_each_atom": {"HSE06": 0.002, "DD-PBE0": 0.002, "r²SCAN": 0.002, "PBEsol": 0.003, "PBEsol on the mesh": 0.004}, "spin_in_its_sphere_in_HSE06": {"p": 0.001}, "isotropic_a_MHz": {"HSE06": -0.96, "DD-PBE0": -1.0, "r²SCAN": -1.38, "PBEsol": -2.19, "PBEsol on the mesh": -3.18}, "core's_part_of_a_in_HSE06_MHz": 0.11, "axial_b_MHz": {"HSE06": -0.25, "DD-PBE0": -0.26, "r²SCAN": -0.27, "PBEsol": -0.3, "PBEsol on the mesh": -0.3}, "principal_values_in_HSE06_MHz": [-1.47, -0.75, -0.67], "axis_of_b_in_HSE06": "0.12 0.82 -0.56", "quadrupole_coupling_eQVzz/h_MHz": {"HSE06": -0.57, "DD-PBE0": -0.57, "r²SCAN": -0.55, "PBEsol": -0.55, "PBEsol on the mesh": -0.58}, "η_in_HSE06": 0.22}], "agreement_between_methods": {"about": "Each is against HSE06. The overlap is 1 − Σ|s − s′|/Σ(|s| + |s′|) over all atoms, and is 1 where their spins are the same. The counts and the mean are over the shells above that have a principal value of 5 MHz or more in HSE06, and the mean is of the changes' sizes, in the principal value whose axis lies nearest to that of HSE06's largest. DD-PBE0 has nearly HSE06's share of exact exchange in this host, so their agreement is little test.", "DD-PBE0": {"overlap_of_the_atoms'_spins": 1.0, "shells_with_the_same_sign_of_a": "4 of 4", "same_strongest_shell": true, "mean_change_in_the_largest_principal_value_percent": 1}, "r²SCAN": {"overlap_of_the_atoms'_spins": 0.98, "shells_with_the_same_sign_of_a": "3 of 4", "same_strongest_shell": true, "mean_change_in_the_largest_principal_value_percent": 40}, "PBEsol": {"overlap_of_the_atoms'_spins": 0.94, "shells_with_the_same_sign_of_a": "3 of 4", "same_strongest_shell": true, "mean_change_in_the_largest_principal_value_percent": 25}}, "host_crystal": {"space_group": "P6_3mc", "primitive_cell_Å": ["3.2354 0.0000 0.0000", "-1.6177 2.8020 0.0000", "0.0000 0.0000 5.2115"], "supercell_matrix": [[2, 4, -1], [1, -3, -1], [-4, -3, -1]], "nearest_image_Å": 12.4}, "run_times": ["a rough start in PBEsol or PBEsol+U, an HSE06 relaxation, and the couplings in HSE06 and then in the three other methods, and in PBEsol on a mesh, in VASP (140 atoms): 16,879 s on 32 vCPUs (Intel Xeon)."]}